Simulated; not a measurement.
{"formula": "BaAc2MnS5", "space_group": "I4/mcm", "property": "relaxed structure and formation energy", "method": {"name": "r²SCAN+rVV10", "program": "dft", "known_error": "On compounds with a large volume per atom in our tests, it missed measured formation enthalpies by 0.06 eV per atom and volumes by 1.7% on average."}, "notes": ["A learned potential took the relaxation's first steps, and DFT finished it. No distortion of lower symmetry was looked for, except any that an order of spins or orbitals brings, so the crystal may be unstable against one.", "The values with spin–orbit coupling rest on a further run, with no atom moved and the spins started along c. All the others leave it out.", "The hull is built from a list of measured and predicted phases of these elements, in the same method. Most of those were relaxed by a learned potential and then loosely by DFT, which in a few left the potential's cell as it was.", "In our tests the cohesive energies of 22 transition metals missed by 0.4 eV per atom on average, and a compound carries its elements' errors in proportion.", "A label such as S1 counts that element's sites, in the structure's order.", "Our list of phases has no other structure of this formula, so none was compared.", "Actinium has no stable isotope, so this crystal is radioactive.", "Without a U, the gap in r²SCAN+rVV10 of a compound with moments on an open d shell can be several times too narrow.", "r²SCAN+rVV10 can choose the wrong magnetic order, or give one to a crystal that really has none."], "values": {"formation_energy_eV_per_atom": -2.251, "energy_above_hull_meV_per_atom": 0, "cohesive_energy_eV_per_atom": 5.45, "band_gap_eV": 1.89, "gap_is_direct": false, "least_direct_gap_eV": 2.17, "density_g_per_cm3": 5.76, "volume_Å3_per_atom": 25.86, "magnetic_order": "antiferromagnetic", "kind_of_order_is_decided_in_this_method": true, "net_moment_μB_per_formula_unit": 0.0, "formation_energy_with_spin_orbit_eV_per_atom": -2.248, "band_gap_with_spin_orbit_eV": 1.86, "dimensions_of_bonding": 3, "is_polar": false, "nearest_neighbours_Å": {"Mn–S": 2.34, "Ac–S": 2.9, "Ba–S": 3.46}, "neighbours": {"Ba": "10 S (2 at 3.46 and 8 at 3.48 Å)", "Mn": "4 S at 2.34 Å [MnS₄ tetrahedron, angles 98 to 116°]", "Ac": "8 S (2 at 2.90, 2 at 3.08 and 4 at 3.21 Å) and 1 Ac at 3.75 Å", "S1": "4 Ac at 3.08 Å and 2 Ba at 3.46 Å", "S2": "1 Mn at 2.34 Å, 3 Ac (1 at 2.90 and 2 at 3.21 Å) and 2 Ba at 3.48 Å"}, "shortest_distances_of_other_pairs_Å": {"Mn–Ac": 3.94}, "lowest_mixture_of_other_formulas": [{"formula": "BaAc2S4", "space_group": "I-42d", "share_of_atoms": 0.778, "formation_energy_eV_per_atom": -2.563, "structure_is_by_analogy": true}, {"formula": "MnS", "space_group": "F-43m", "share_of_atoms": 0.222, "formation_energy_eV_per_atom": -1.103, "structure_is_from": "the Materials Project"}], "energy_above_that_mixture_meV_per_atom": -13}, "structure": {"cell": {"a": 8.201, "c": 13.841}, "sites": [["Ba", "4a", 0, 0, 0.25], ["Mn", "4b", 0, 0.5, 0.25], ["Ac", "8h", 0.1616, 0.6616, 0], ["S", "4c", 0, 0, 0], ["S", "16l", 0.1515, 0.6515, 0.3612]], "relaxed_in": "r²SCAN+rVV10", "before_relaxation": {"source": "a guess, made by putting other elements into another crystal's structure, and relaxing or resizing it with learned potentials", "space_group": "I4/mcm", "cell": {"a": 8.225, "c": 14}, "sites": [["Ba", "4a", 0, 0, 0.25], ["Mn", "4b", 0, 0.5, 0.25], ["Ac", "8h", 0.1623, 0.6623, 0], ["S", "4c", 0, 0, 0], ["S", "16l", 0.1506, 0.6506, 0.3621]]}}, "notes_on_the_results": {"notes": ["Through its 10 S, Ba shares faces with 8 Ac, edges with 4 Ba and 4 Mn, and corners with 2 Ba and 8 Ac. Through its 4 S, Mn shares edges with 4 Ba and 4 Ac, and corners with 4 Ac. Through its 8 S, Ac shares faces with 4 Ba and 5 Ac, edges with 2 Mn, and corners with 4 Ba, 2 Mn and 2 Ac.", "The formation energy is relative to bcc Ba, antiferromagnetic δ-Mn (lower in r²SCAN+rVV10 than its usual form), fcc Ac and orthorhombic S₈.", "The MnS in the mixture lies 13 meV per atom below its usual form, which is in space group Fm-3m (COD 9008675).", "The relaxed crystal is itself among the listed phases, one built by analogy with a form of BaLa₂MnS₅.", "The band gap is indirect, from Γ to the zone-boundary point k = (0, 0, 1). The least direct gap lies at the zone-boundary point k = (0.5, 0.5, 0). Here k is in the reciprocal axes of the conventional cell."]}, "run_times": {"relaxation_and_ground_state": ["The learned potential PET-OMat, first guess at the structure, which DFT may not use (18 atoms): 8 s on 4 vCPUs (AMD EPYC).", "r²SCAN+rVV10 single point, 5 runs (18 atoms, spin-polarised): from 78 s (32 k-points, light settings) to 2.4 min (3×3×3 k-mesh) on 4 vCPUs (Intel Xeon), summing to 8.5 min.", "r²SCAN+rVV10 single point, 7 runs (spin-polarised): from 15 s to 75 s (both of those: 36 atoms, 16 k-points, light settings) on 16 vCPUs, summing to 4.4 min.", "r²SCAN+rVV10 relaxation (18 atoms, 3×3×3 k-mesh, spin-polarised, 6 steps): 3.5 min on 16 vCPUs (Intel Xeon).", "r²SCAN+rVV10 single point with band energies, 3 runs (18 atoms, spin-polarised): from 36 s (16 k-points, bands at 9 k-points) to 2.6 min (5×5×5 k-mesh, bands at 37 k-points) on 16 vCPUs, summing to 4.5 min.", "r²SCAN+rVV10+SOC single point with band energies (18 atoms, 16 k-points, bands at 9 k-points): 3.4 min on 16 vCPUs (Intel Xeon).", "Together these used 4.8 vCPU-hours."]}}